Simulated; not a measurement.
{"material": "amorphous SiO₂ on Ga₂AsP", "family": "amorphous insulators on silicon, germanium and other cubic channels", "design": {"channel": "Ga2AsP", "host": "Si", "guest": null, "share": 0.5, "nitrogen": 0}, "what": "band alignment of amorphous SiO₂ and Ga₂AsP(001), as the mean of 10 stacks", "method": "A stack is periodic, with two abrupt interfaces on Ga₂AsP(001), and has no native oxide, interlayer, hydrogen or fixed charge. Both of the channel's faces end in Ga. The insulator has just enough extra anions to take the electrons of the faces' cut bonds. The channel is an unstrained, ordered cell of eight atoms, and not a random alloy. The insulator was melted and quenched between the faces by the learned potential PET-MAD, with every mass set to 25 u, under restraints that keep the channel whole, its back bonds free of anions, the anions apart and the film unpolarised. Then r²SCAN relaxed it for up to about eight steps at one k-point, with the channel's inner planes held, and lined up the two sides by the potentials at their atoms. The insulator's edges are medians over 6 cells of the glass alone, which PET-MAD quenched and r²SCAN relaxed. They are from PBE0 with 1/ε∞ of exact exchange, in one snapshot of PET-MAD's zero-point and 300 K vibrations. The channel's edges are HSE06's at r²SCAN's lattice, with the valence edge raised as spin–orbit coupling raises r²SCAN's. The code is our DFT code, but for the channel's lattice and spin–orbit shift and the glass's ε∞, which are VASP's. The optical permittivity is from r²SCAN in VASP.", "check_against_measurements": {"summary": "This method failed its check, against internal photoemission from one group on 12 channels and photoemission from seven groups on silicon. Between channels, a change in the insulator's conduction edge over the channel's valence edge was 0.68 eV off (root mean square), where 0.5 was allowed and predicting no change gives 0.70. A change of insulator was 0.69 eV off for electrons, against 0.64, and 0.87 for holes, against 0.92. Without silica, both were about twice as far off as predicting no change. Against internal photoemission, the conduction edges of insulators other than silica lay 0.5 eV too low on silicon, on average, and 0.5 eV too high on germanium. Barriers for holes were 0.7 eV too high on average, and Al₂O₃'s and HfO₂'s on silicon 0.9 to 2.3 eV too high. Nine of the alloy channels weren't compared, SiGe among them. The channel's gap, which the barrier for electrons subtracts, is unchecked, as are the density, the permittivity and the bonds.", "properties": {}}, "caveats": ["The potential feels no long-range field, and it sets where the ions near the interface end up, and so the interface's dipole. Melting eight pairs again in r²SCAN moved their mean barriers by up to 0.7 eV, and the standard errors leave that out.", "A stack has a gap if r²SCAN gives it over 0.3 eV at its one k-point. The others are averaged in, and the mean is unsound if they are the majority.", "By our own rule, a cell is partly crystallised if its cations' strongest Bragg peak is over half a perfect crystal's. Glassy ones have 0.15 to 0.4 of it, and some lie between.", "The hybrid's gaps of these glasses can miss those of real films by about 2 eV either way. Silica's is 9.9 eV against a measured 8.9 (Afanas'ev and Stesmans, 2000)."], "percent_of_stacks_with_a_gap": 90.0, "channel_gap_ev": 1.815, "values": {"electron_barrier_ev": 3.766, "hole_barrier_ev": 4.249, "insulator_gap_ev": 9.83, "density_g_cm3": 2.308, "optical_permittivity": 2.179}, "standard_errors_of_sampling": {"electron_barrier_ev": 0.202, "hole_barrier_ev": 0.187, "insulator_gap_ev": 0.192, "density_g_cm3": 0.033, "optical_permittivity": 0.02}, "standard_deviation_between_stacks_ev": 0.475, "with_the_glass_edges_from": {"r2scan": {"electron_barrier_ev": 2.563, "hole_barrier_ev": 1.76}, "hse06": {"electron_barrier_ev": 2.794, "hole_barrier_ev": 2.651}, "dielectric_dependent_pbe0_at_rest": {"electron_barrier_ev": 3.885, "hole_barrier_ev": 4.506}}, "partly_crystallised_but_counted_with_the_rest": {"stacks": "0 of 10", "cells_of_the_glass": "0 of 6"}, "definitions": "The barrier for holes is the channel's valence edge less the insulator's, and that for electrons is the insulator's conduction edge less the channel's. By our own rule, the glass's valence edge passes over one filled level for every 20 anions, which in oxides usually puts it 0.2 to 0.7 eV under the highest, and with nitrogen can put it further. Its conduction edge passes over up to as many empty levels that are spread over fewer than ten atoms.", "run_times": ["r²SCAN and HSE06 on the channel's crystal in our DFT code (8 atoms): 49 s on 16 vCPUs (AMD EPYC).", "melt, quench and vibrations of the glass with PET-MAD, 6 runs (117 atoms): 2,438 to 2,602 s each on 4 vCPUs (AMD EPYC).", "r²SCAN relaxation of the glass in our DFT code, 6 runs (117 atoms): 114 to 294 s each on 16 vCPUs (AMD EPYC, Intel Xeon).", "levels of the glass in our DFT code, once with HSE06 and twice with dielectric-dependent PBE0, 6 runs (117 atoms): 205 to 374 s each on 16 vCPUs (AMD EPYC, Intel Xeon).", "melt and quench of the insulator on the channel with PET-MAD, 10 runs (241 atoms): 637 to 1,787 s each on 16 vCPUs (AMD EPYC, Intel Xeon).", "r²SCAN relaxation of the stack in our DFT code, 10 runs (241 atoms): 164 to 292 s each on 16 vCPUs (AMD EPYC, Intel Xeon)."]}